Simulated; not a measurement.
{"formula": "Cu2MnI4", "space_group": "P-42m", "property": "band gap", "method": {"name": "HSE06, without phonons or spin–orbit coupling, but for the values that name the coupling", "program": "dft", "known_error": "In our tests on 44 magnetic insulators of 3d metals, HSE06 missed the measured gap, mostly an edge of absorption, by 0.7 eV on average, and was usually too wide."}, "notes": ["Whether the gap is direct is judged in the zone of the magnetic cell, which is twice as large as the crystal's primitive cell and folds its bands.", "Excitations within a partly filled d shell can absorb light far below this gap.", "That is with the moments along c, and is only an estimate, since a magnet's band edges may be other states in the two methods.", "The remaining notes are on the crystal's structure and ground state.", "r²SCAN binds monovalent Cu in halides too weakly against divalent Cu and the metal, by 0.3 to 0.5 eV for each Cu atom in our tests against measurement. So it makes the real CuCl, CuBr and CuI unstable, and halides with less Cu too stable.", "r²SCAN+U+rVV10 can choose the wrong magnetic order, or give one to a crystal that really has none."], "structure": {"cell": {"a": 6.044, "c": 6.019}, "sites": [["Cu", "2e", 0.5, 0, 0], ["Mn", "1b", 0.5, 0.5, 0.5], ["I", "4n", 0.2368, 0.2368, 0.2467]], "relaxed_in": "r²SCAN+U+rVV10 (U = 1.7 eV on Mn)", "starting_structure": "a calculated one from the Alexandria database"}, "values": {"band_gap_eV": 3.25, "gap_type": "direct", "least_direct_gap_eV": 3.25, "band_gap_with_spin_orbit_eV": 3.12, "sizes_of_the_largest_moments_within_atomic_spheres_μB": {"Mn": 4.51}}, "ground_state": {"method": "r²SCAN+U+rVV10", "program": "dft", "energy_above_hull_meV_per_atom": 45, "band_gap_eV": 2.26, "band_gap_with_spin_orbit_eV": 2.13, "magnetic_order": "antiferromagnetic"}, "notes_on_the_results": {"notes": ["The gap with spin–orbit coupling is HSE06's, less the 0.13 eV that the coupling takes from the gap in r²SCAN+U+rVV10 on this structure."]}, "run_times": {"this_property": ["HSE06 single point (14 atoms, 16 k-points, spin-polarised): 25 s on 16 vCPUs (AMD EPYC)."]}}